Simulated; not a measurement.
{"formula": "Ti2Fe2Ir2InGa", "space_group": "P-4m2", "property": "altermagnetism and spin splitting", "method": {"name": "r²SCAN", "program": "The DFT code and BoltzTraP2 26.3.1", "known_error": "Its classing of a given order agreed with a second analysis for all 137 antiferromagnets in our tests, and r²SCAN overstated the largest splitting by 40% in the one metal that we set against photoemission (Yang et al., arXiv:2405.12575)."}, "notes": ["In the calculated order, spins are opposed in all of the Fe–Fe pairs at 4.25 Å and in none at 4.37 Å. The real crystal's pattern can be another.", "The remaining notes are on the crystal's structure and ground state.", "r²SCAN puts the magnetic metals Cr, Fe and Co too low in energy beside many of their compounds, so one that has been made can seem unstable, most of all where that element is among its competing phases.", "r²SCAN can give a metal moments that are too large, or that the real one lacks, and can choose the wrong order."], "values": {"is_altermagnet": true, "largest_spin_moment_within_a_sphere_μB": 2.62, "wave_type": "d", "mean_splitting_in_the_top_1_eV_of_filled_states_eV": 0.12, "mean_splitting_in_the_bottom_1_eV_of_empty_states_eV": 0.14, "largest_splitting_in_those_filled_states_eV": 0.789, "largest_spin_polarisation_of_a_current_percent": 35, "is_clearly_below_other_sorts_of_order": null, "best_other_order_less_best_altermagnet_meV_per_magnetic_atom": 52}, "structure": {"cell": {"a": 4.373, "c": 6.115}, "sites": [["Ti", "1a", 0, 0, 0], ["Ti", "1c", 0.5, 0.5, 0.5], ["Fe", "2g", 0, 0.5, 0.262], ["Ir", "2g", 0, 0.5, 0.7324], ["In", "1b", 0.5, 0.5, 0], ["Ga", "1d", 0, 0, 0.5]], "relaxed_in": "r²SCAN", "starting_structure": "a calculated one from the Open Quantum Materials Database"}, "ground_state": {"method": "r²SCAN", "program": "dft", "energy_above_hull_meV_per_atom": 97, "magnetic_order": "antiferromagnetic"}, "notes_on_the_results": {"notes": ["It is an altermagnet, of d-wave type. No translation or inversion takes one spin's atoms to the other's, but a fourfold rotoinversion does. So the two spins' bands are split, with a sign that changes across two surfaces through Γ. Of the orders that were searched, the best that isn't an altermagnet lies 54 meV per Fe higher. That compares the best order of each sort on the structure and k-points of the search's rougher runs, and so leaves out what each gains by relaxing. An order that alternates from cell to cell is no altermagnet. For each of the 5 distinct ways to double the cell, the one that is most like this order was also run, with no atom moved from this order's own relaxed structure. The lowest of those, which alternates across the (110) planes, lies 52 meV per Fe higher. The energy that is given for the best other order counts the lowest of the doubled cells too.", "The splittings leave out spin–orbit coupling, and are between each band and the same band of the other spin at its k-point. A mean splitting is over a mesh of 1,009 k-points that is skewed to keep off the planes where symmetry allows no splitting. The largest splitting found in the top 1 eV of the filled states is 0.79 eV, between −0.25 and +0.54 eV from the Fermi level, at a point near k = (0.33, 0.03, 0.01). Bands are paired in order of energy, which understates a splitting where they cross. By BoltzTraP2, at 300 K and with one relaxation time for both spins, a current is polarised by up to 35%, one way along [0 1 0] and the other way along [1 0 0]. Here k is in the reciprocal axes of the conventional cell."]}, "run_times": {"this_property": ["r²SCAN single point with band energies (8 atoms, 720 k-points, bands at 504 k-points, spin-polarised): 41 s on 16 vCPUs (AMD EPYC).", "BoltzTraP2, band interpolation and Boltzmann transport for one spin (8 atoms, 4 bands, 288 irreducible k-points): 2 s on 16 vCPUs (Intel Xeon).", "r²SCAN single point (8 atoms, 432 k-points, spin-polarised): 38 s on 4 vCPUs (AMD EPYC).", "r²SCAN single point, 5 runs (16 atoms, spin-polarised): from 23 s (6×6×6 k-mesh) to 45 s (216 k-points) on 16 vCPUs (AMD EPYC), summing to 2.6 min.", "Together these used 55 vCPU-minutes."]}}